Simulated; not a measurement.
{"formula": "MgFeIrO6", "space_group": "P-31c", "property": "Bader charges", "method": {"name": "r²SCAN+U (U = 2.5 eV on Fe), with Bader's analysis of the density", "program": "our DFT code", "known_error": "In our tests on over 100 crystals, our DFT code's and VASP's mean charges of an element differed by 0.01 e in the median, and by about 0.3 e at most, in perchlorates, where our DFT code's match a calculation with all the electrons."}, "notes": ["A Bader charge is not an oxidation state: in a salt it's usually smaller, and in an alloy it also counts how the atoms share the space.", "Our own script averages the atoms' charges, and gives any maximum of the density on a bond between two like atoms of a non-metal or metalloid to those atoms.", "Electrons between the atoms, as in an electride, count as an atom's unless the density has a maximum there.", "The values leave out spin–orbit coupling.", "The remaining notes are on the crystal's structure and ground state.", "The magnetic orders were compared without spin–orbit coupling, which is strong on Ir, and can change which is lowest.", "r²SCAN+U can choose the wrong magnetic order, or give one to a crystal that really has none."], "caution": "The crystal's structure or ground state is in some doubt; see the notes after the results.", "values": {"mean_charges_e": {"Mg": 1.76, "Fe": 1.99, "Ir": 2.4, "O": -1.02}, "mean_basin_volumes_Å3": {"Mg": 4.3, "Fe": 7.7, "Ir": 10.0, "O": 11.8}}, "structure": {"cell": {"a": 4.996, "c": 8.608}, "sites": [["Mg", "2c", "1/3", "2/3", 0.25], ["Fe", "2b", 0, 0, 0], ["Ir", "2d", "2/3", "1/3", 0.25], ["O", "12i", 0.0205, 0.3509, 0.6265]], "relaxed_in": "r²SCAN+U (U = 2.5 eV on Fe)", "starting_structure": "a calculated one from the Alexandria database"}, "ground_state": {"method": "r²SCAN+U", "program": "our DFT code", "energy_above_hull_meV_per_atom": 122, "magnetic_order": "ferrimagnetic"}, "notes_on_the_results": {"notes": ["The remaining notes are on the crystal's structure and ground state.", "The crystal comes out as a metal with its U, which suits insulators: a U favours moments, and an order of charges or orbitals that would open a gap can be missed.", "Spin–orbit coupling takes the ground state's density of states at the Fermi level from 0.28 to 0.35 per eV per atom."]}, "run_times": {"this_property": ["Our DFT code, r²SCAN+U single point with Bader charges (18 atoms, 600 k-points, spin-polarised): 31 s on 16 vCPUs (AMD EPYC)."]}}